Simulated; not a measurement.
{"formula": "C6H8Cl2CuN2", "space_group": "C2/m", "property": "surface energy and band edges", "of": {"face": "(0 0 1)", "termination": "2 H, with 2 H at 0.86 Å beneath it as cut"}, "method": {"name": "r²SCAN+rVV10 on a slab, with HSE06 for the band edges that are marked so", "program": "dft", "known_error": "Magnets with a gap are untested, and on ten faces of other crystals ionisation energies were on average 0.8 eV too low in r²SCAN and 0.4 eV off in HSE06, and up to 1.7 and 1.1 too low."}, "notes": ["The slab was started in the crystal's magnetic order, and no other was tried at the face.", "Layers, chains or molecules can stay where the learned potential left them, with forces under the limit, so the outer atoms' moves are unsure.", "The moments are sizes, for each element's outermost atoms, however deep those lie. Each is within a sphere whose radius is about 0.4 of its atom's shortest bond, so a change in that bond at the face changes the value by that alone.", "The cut isn't flat, but goes round some atoms.", "The cut breaks no bond between nearest neighbours.", "The slab's atoms weren't shaken in DFT, so any distortion that orders the orbitals at the face may have been missed. In our tests with a U on six faces whose ions have a choice of orbitals, shaking lowered two surface energies, by 12 and 23%.", "The slab is bare and stoichiometric. A learned potential (PET-OMat) chose its cut and starting positions, from which r²SCAN+rVV10 relaxed it, with its middle held. A reconstruction may have been missed.", "The remaining notes are on the crystal's structure and ground state.", "r²SCAN binds monovalent Cu in halides too weakly against divalent Cu and the metal, by 0.3 to 0.5 eV for each Cu atom in our tests against measurement. So it makes the real CuCl, CuBr and CuI unstable, and halides with less Cu too stable.", "Without a U, the gap in r²SCAN+rVV10 of a compound with moments on an open d shell can be several times too narrow.", "r²SCAN+rVV10 can choose the wrong magnetic order, or give one to a crystal that really has none."], "caution": "Some of these results are doubtful; see the notes after them.", "structure": {"cell": {"a": 12.538, "b": 6.845, "c": 9.427, "beta": 105.69}, "sites": [["N", "8j", 0.0409, 0.2014, 0.3242], ["H", "8j", 0.0647, 0.3584, 0.919], ["H", "8j", 0.1199, 0.1441, 1.0138], ["H", "8j", 0.1662, 0.1813, 0.5196], ["H", "8j", 0.1804, 0.2439, 0.8814], ["Cu", "4i", 0.4574, 0, 0.6646], ["C", "8j", 0.027, 0.1031, 0.7875], ["C", "8j", 0.1019, 0.2178, 0.9077], ["C", "8j", 0.1108, 0.1007, 0.4312], ["Cl", "4i", 0.3134, 0, 0.7646], ["Cl", "4i", 0.3688, 0, 0.3742]], "relaxed_in": "r²SCAN+rVV10", "starting_structure": "a measured one from the Crystallography Open Database", "slab": {"atoms": 228, "thickness_A": 27.2, "surface_cell": {"a": 7.14, "b": 12.03, "gamma": 92.8}}}, "values": {"surface_energy_J_per_m2": 0.12, "ionisation_energy_eV": 5.24, "electron_affinity_eV": 3.78, "ionisation_energy_hse06_eV": 6.17, "electron_affinity_hse06_eV": 2.88, "gap_at_face_eV": 1.45, "tensile_surface_stress_averaged_over_directions_N_per_m": 0.2, "outer_atoms_move_out_from_slab_middle_A": {"H": {"least": -0.58, "greatest": 0.04}}, "moment_within_spheres_of_topmost_atoms_μB": {"Cu": 0.59}, "their_moment_within_spheres_in_the_crystal_μB": {"Cu": 0.59}}, "ground_state": {"method": "r²SCAN+rVV10", "program": "dft", "energy_above_hull_meV_per_atom": 241, "magnetic_order": "antiferromagnetic"}, "notes_on_the_results": {"notes": ["Relaxing moves H atoms by up to 1.2 Å, so the values are of a face that has rearranged, and may no longer end as it was cut."]}, "run_times": {"this_property": ["The learned potential PET-OMat, first guess at the structure, which DFT may not use (76 atoms): 18 s on 4 vCPUs (AMD EPYC).", "The learned potential PET-OMat, screening and relaxations of candidate slabs, 6 runs: from 9 s (at most 96 atoms) to 9.8 min (at most 200 atoms, 1 face) on 16 vCPUs, summing to 29 min.", "r²SCAN+rVV10 relaxation in a fixed cell, 6 runs (spin-polarised, cell with vacuum): from 4.3 min (228 atoms, 4 k-points, 8 steps) to 8.9 min (228 atoms, 4 k-points, 18 steps) on 16 vCPUs (Intel Xeon), summing to 40 min.", "r²SCAN+rVV10 single point, 12 runs (spin-polarised): from 22 s (76 atoms, 18 k-points) to 2.7 min (228 atoms, 6 k-points, cell with vacuum) on 16 vCPUs (Intel Xeon), summing to 15 min.", "r²SCAN+rVV10 single point with band energies, 4 runs (spin-polarised): from 21 s (76 atoms, 12 k-points, bands at 1 k-point) to 8.8 min (228 atoms, 6 k-points, bands at 14 k-points, cell with vacuum) on 16 vCPUs (Intel Xeon), summing to 20 min.", "HSE06 single point with band energies (76 atoms, 12 k-points, bands at 3 k-points, spin-polarised): 76 s on 32 vCPUs (Intel Xeon).", "HSE06 single point, 3 runs (152 atoms, 2 k-points, spin-polarised, cell with vacuum): 2.1 to 5.5 min each on 16 vCPUs (Intel Xeon), summing to 13 min.", "Together these used 32 vCPU-hours.", "These runs were for 3 cuts of its faces together."]}}